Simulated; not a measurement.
{"formula": "BaCa3Pd", "space_group": "Pm-3m", "property": "optical response and colour of a metal", "method": {"name": "r²SCAN", "program": "dft", "known_error": "In our tests on 21 metals, its reflectance near 633 nm missed the measured one by 4 percentage points in the median, but by 19 to 28 in copper, TiN and AuAl₂, and in an earlier test by 38 in VN."}, "notes": ["The spectrum is that of independent particles, without local fields or spin–orbit coupling. The free electrons' damping isn't calculated, but taken as 0.1 eV. The transitions between bands are smeared by 0.1 eV, and their lifetimes, which would smooth peaks and dips, are left out.", "A reflectance is a flat surface's at normal incidence, and the colour is that of its mirror reflection in daylight. They and ε are means over polarisations. The film is free-standing and has that mean ε, and the sunlight is AM1.5G. The sphere is far smaller than the wavelength, and a value for a range is a mean over photon energy. The dip is the lowest clear local minimum from 390 to 750 nm, and its place is only rough.", "These are the figures of the magnetic order that is given, and can change much with that order. The plasma energy and colour can be far off if the moments are false.", "The lowest plasmon is taken as the first energy at which ε₁ rises through zero with an ε₂ under 2, or under 5 if that zero is sharp. The strongest peak of energy loss can lie far higher.", "The remaining notes are on the crystal's structure and ground state.", "r²SCAN can give a metal moments that are too large, or that the real one lacks, and can choose the wrong order."], "structure": {"cell": {"a": 5.804}, "sites": [["Ba", "1a", 0, 0, 0], ["Ca", "3c", 0, 0.5, 0.5], ["Pd", "1b", 0.5, 0.5, 0.5]], "relaxed_in": "r²SCAN", "starting_structure": "a calculated one from the Alexandria database"}, "values": {"unscreened_plasma_energy_of_free_electrons_eV": 2.79, "lowest_plasmon_eV": 4.43, "interband_onset_eV": null, "width_of_clear_window_above_plasmon_eV": 0.0, "reflectance_percent": {"450 nm": 53, "550 nm": 48, "633 nm": 56, "650 nm": 57}, "permittivity_at_633_nm": {"ε1": -5.1, "ε2": 8.1}, "dip_in_reflectance": {"wavelength_nm": 400, "reflectance_percent": 36}, "interband_ε2": {"0.5 eV": 36, "0.75 eV": 31, "1 eV": 22, "1.25 eV": 21, "1.5 eV": 15, "2 eV": 7.7, "3 eV": 3.9, "5 eV": 2.6}, "plasmonic_quality_−ε1/ε2_at_633_nm": 0.63, "colour_CIELAB": {"L*": 76, "a*": 5, "b*": -1, "C*": 5}, "sunlight_absorbed_by_an_opaque_piece_percent": 44, "daylight_through_a_10_nm_film_percent": 49, "absorption_of_a_small_sphere_in_water_um2_per_um3": {"400 to 700 nm": 44, "700 to 1350 nm": 8.4}, "mean_interband_ε2_from_800_to_2500_nm": 25}, "ground_state": {"method": "r²SCAN", "program": "dft", "energy_above_hull_meV_per_atom": 21, "magnetic_order": "ferromagnetic"}, "notes_on_the_results": {"notes": ["With the transitions between bands, the lowest plasmon lies at 4.43 eV, where the mean ε₁ rises through zero and ε₂, with the free electrons' part, is 1.9.", "Up to 8 eV, the mean ε₂ of the transitions between bands has local peaks of 3.5 at 5.6 eV and 2.0 at 7.6 eV. It is already over 1 at 0.3 eV, the lowest energy that is looked at, so no onset is given. It is over 1 at the plasmon, so no clear window, in which it would stay under 1, opens there.", "Between 0.5 and 5 eV, a small sphere of it in water absorbs with its most prominent peak at 3.79 eV, where its cross-section for each volume is 99 μm² per μm³ and ε is −1.6 + 2.7i. The sphere's plasmon needs ε₁ near −3.5 and a small ε₂."]}, "run_times": {"this_property": ["r²SCAN single point with independent-particle optics (5 atoms, 500 k-points, 107 bands, k·p interpolation between the k-points, spin-polarised): 67 s on 4 vCPUs (AMD EPYC)."]}}